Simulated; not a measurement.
{"formula": "Ba3Se", "space_group": "R-3m", "property": "relaxed structure and formation energy", "method": {"name": "r²SCAN+rVV10", "program": "dft", "known_error": "On compounds with a large volume per atom in our tests, it missed measured formation enthalpies by 0.06 eV per atom and volumes by 1.7% on average. Its competing phases and elements may have used any of our builds. Put on one zero, their energies agreed within 0.13 meV per atom in nine of ten, but about one magnetic run in fifty ended in another state."}, "notes": ["A learned potential took the relaxation's first steps, and DFT finished it. No distortion of lower symmetry was looked for, except any that an order of spins or orbitals brings, so the crystal may be unstable against one.", "The hull is built from a list of measured and predicted phases of these elements, in the same method. Most of those were relaxed by a learned potential and then loosely by DFT, which in a few left the potential's cell as it was.", "The states at the Fermi level are averaged over about 0.1 eV.", "A label such as Ba1 counts that element's sites, in the structure's order.", "The formation energy is relative to bcc Ba and trigonal Se.", "Our list of phases has no other structure of this formula, so none was compared.", "r²SCAN+rVV10 can give a metal moments that are too large, or that the real one lacks, and can choose the wrong order."], "caution": "Some of these results are doubtful; see the notes after them.", "structure": {"cell": {"a": 4.572, "c": 35.138}, "sites": [["Ba", "3a", 0, 0, 0], ["Ba", "6c", 0, 0, 0.2215], ["Se", "3b", 0, 0, 0.5]], "relaxed_in": "r²SCAN+rVV10", "before_relaxation": {"source": "a calculated one from the Alexandria database", "space_group": "R-3m", "cell": {"a": 4.565, "c": 35.559}, "sites": [["Ba", "3a", 0, 0, 0], ["Ba", "6c", 0, 0, 0.222], ["Se", "3b", 0, 0, 0.5]]}}, "values": {"formation_energy_eV_per_atom": -1.118, "energy_above_hull_meV_per_atom": 79, "cohesive_energy_eV_per_atom": 3.46, "band_gap_eV": 0.0, "states_at_fermi_level_per_eV_per_atom": 0.94, "unenhanced_sommerfeld_coefficient_mJ_per_K2_per_mol_of_atoms": 2.22, "density_g_per_cm3": 3.85, "volume_Å3_per_atom": 53.0, "magnetic_order": "antiferromagnetic", "kind_of_order_is_decided_in_this_method": true, "net_moment_μB_per_formula_unit": 0.0, "dimensions_of_bonding": 3, "is_polar": false, "nearest_neighbours_Å": {"Ba–Se": 3.27, "Ba–Ba": 4.57}, "neighbours": {"Ba1": "12 Ba (6 at 4.57 and 6 at 4.73 Å) [cuboctahedron]", "Ba2": "3 Se at 3.27 Å and 12 Ba (6 at 4.57, 3 at 4.67 and 3 at 4.73 Å)", "Se": "6 Ba at 3.27 Å [SeBa₆ octahedron]"}, "lowest_mixture_of_other_formulas": [{"formula": "BaSe", "space_group": "Fm-3m", "share_of_atoms": 0.5, "formation_energy_eV_per_atom": -2.395, "structure_is_from": "the Materials Project"}, {"formula": "Ba", "share_of_atoms": 0.5}], "energy_above_that_mixture_meV_per_atom": 79}, "notes_on_the_results": {"notes": ["Through its 3 Se, Ba2 shares edges with 3 Ba, and corners with 9 Ba (Ba–Se–Ba 89 to 180°).", "In its magnetic order, a distortion strains the crystal by up to 0.4% and shifts atoms by up to 0.05 Å, which is averaged out in the structure that is given."]}, "run_times": {"relaxation_and_ground_state": ["The learned potential PET-MAD, first guess at the structure, which DFT may not use (4 atoms): 25 s on 4 vCPUs (Intel Xeon).", "r²SCAN+rVV10 single point, 7 runs: from 4 s (4 atoms, 169 k-points, light settings) to 22 s (4 atoms, 256 k-points, spin-polarised, light settings) on 4 vCPUs (AMD EPYC), summing to 97 s.", "r²SCAN+rVV10 single point, 5 runs (spin-polarised, light settings): from 8 s (8 atoms, 98 k-points) to 35 s (16 atoms, 64 k-points) on 16 vCPUs, summing to 1.9 min.", "r²SCAN+rVV10 relaxation, 7 runs (spin-polarised): from 18 s (4 atoms, 242 k-points, 6 steps) to 3.5 min (16 atoms, 400 k-points, 2 steps) on 16 vCPUs, summing to 8.4 min.", "r²SCAN+rVV10 single point with band energies (16 atoms, 400 k-points, bands at 114 k-points, spin-polarised): 2.7 min on 16 vCPUs (AMD EPYC).", "Together these used 3.6 vCPU-hours."]}}